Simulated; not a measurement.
{"formula": "TiP2O6F2", "space_group": "P-3m1", "property": "spin–orbit splittings at the band edges", "method": {"name": "r²SCAN with spin–orbit coupling", "program": "dft", "known_error": "In our tests on 11 semiconductors with no atom heavier than tellurium, r²SCAN's split-off energies were typically 5% under the measured ones (in Carrier and Wei, arXiv:cond-mat/0403409), while its gaps are usually too narrow, and its spin splittings have had only one test against measurement (Sakano et al., arXiv:1205.3005)."}, "notes": ["The bands, and so the gap, were made self-consistent with spin–orbit coupling, with no atom moved.", "The crystal has an inversion, which with time reversal keeps every level twofold, so no band's spins are split.", "The remaining notes are on the crystal's structure and ground state.", "The gap in r²SCAN+rVV10 is typically 20 to 30% too narrow, by our tests."], "structure": {"cell": {"a": 5.239, "c": 5.781}, "sites": [["Ti", "1a", 0, 0, 0], ["P", "2d", "1/3", "2/3", 0.2616], ["O", "6i", 0.173, 0.827, 0.1934], ["F", "2d", "1/3", "2/3", 0.5293]], "relaxed_in": "r²SCAN+rVV10", "starting_structure": "a calculated one, made by putting other elements into a structure from the Materials Project or the Crystallography Open Database and relaxing it with the learned potential PET-OMat"}, "values": {"r²SCAN_gap_without_the_coupling_eV": 2.8, "r²SCAN_gap_with_the_coupling_eV": 2.8, "valence_top_at": "Γ", "conduction_bottom_at": "Γ", "valence_spin_splitting_meV": 0, "valence_spin_splitting_coefficient_α_eV_Å": 0, "conduction_spin_splitting_meV": 0, "conduction_spin_splitting_coefficient_α_eV_Å": 0}, "ground_state": {"method": "r²SCAN+rVV10", "program": "dft", "energy_above_hull_meV_per_atom": 0, "magnetic_order": "none"}, "notes_on_the_results": {"notes": ["Without the coupling, neither edge is a threefold level that lies clear of the other bands, so no split-off energy is given."]}, "run_times": {"this_property": ["r²SCAN single point, 2 runs (11 atoms): 4 s (100 k-points) and 8 s (336 k-points) on 4 vCPUs (Intel Xeon).", "r²SCAN single point with band energies, 2 runs (11 atoms, 100 k-points): 5 s (bands at 4 k-points) and 9 s (bands at 78 k-points) on 4 vCPUs (Intel Xeon).", "r²SCAN+SOC single point with band energies (11 atoms, 100 k-points, with a search for the band edges): 25 s on 16 vCPUs (Intel Xeon).", "Together these used 8.4 vCPU-minutes."]}}